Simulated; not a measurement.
{"formula": "Pt2CuAg", "space_group": "R-3m", "property": "plasma frequency and Fermi velocity", "method": {"name": "r²SCAN", "program": "The DFT code and BoltzTraP2 26.3.1", "known_error": "In our tests on 28 metals, its plasma frequencies missed the measured ones by 13% in the median and were mostly too high, most of all in the magnets Fe and FeSn, at 1.7 and 2.6 times the measured."}, "notes": ["BoltzTraP2 interpolated the bands from 338 irreducible k-points. The sums over the Fermi surface are at 300 K, without spin–orbit coupling. The plasma frequency is Drude's, unscreened. All electrons are taken to have one mean free path λ, which isn't calculated. Correlations that make electrons heavier are left out."], "values": {"plasma_frequency_eV": 7.06, "rms_fermi_velocity_1e5_m_per_s": 8.62, "resistivity_times_mean_free_path_1e-16_ohm_m2": 8.65, "lowest_plasma_frequency_eV": 5.06, "highest_plasma_frequency_eV": 7.88, "resistivity_times_mean_free_path_along_best_axis_1e-16_ohm_m2": 7.03, "resistivity_times_mean_free_path_along_worst_axis_1e-16_ohm_m2": 16.0}, "structure": {"cell": {"a": 2.76, "c": 26.96}, "sites": [["Pt", "6c", 0, 0, 0.256], ["Cu", "3a", 0, 0, 0], ["Ag", "3b", 0, 0, 0.5]], "relaxed_in": "r²SCAN", "starting_structure": "a calculated one from the Alexandria database"}, "ground_state": {"method": "r²SCAN", "program": "dft", "energy_above_hull_meV_per_atom": 2, "magnetic_order": "none"}, "notes_on_the_results": {"notes": ["The plasma frequency is 7.88 eV in the ab plane and 5.06 along c, with a root mean square of 7.06. On their own k-mesh, these sums have 0.38 states per eV and atom at the Fermi level.", "The resistivity times λ is 7.03 × 10⁻¹⁶ Ω m² in the ab plane and 16.0 along c, with a harmonic mean of 8.65."]}, "run_times": {"this_property": ["r²SCAN single point with band energies, 3 runs (4 atoms, 784 k-points): from 12 s (bands at 140 k-points) to 17 s (bands at 320 k-points) on 4 vCPUs (AMD EPYC), summing to 45 s.", "BoltzTraP2, band interpolation and Boltzmann transport, 2 runs (4 atoms, 7 bands): 12 s (140 irreducible k-points) and 12 s (338 irreducible k-points) on 4 vCPUs (AMD EPYC).", "Together these used 4.6 vCPU-minutes."]}}